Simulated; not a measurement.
{"formula": "GeSe", "space_group": "Imm2", "property": "effective masses", "method": {"name": "r²SCAN+rVV10 without spin–orbit coupling or phonons, as the bare bands' conductivity masses, averaged over each edge's carriers at 300 K", "program": "The DFT code and BoltzTraP2 26.3.1", "known_error": "In our tests against HSE06 with spin–orbit coupling, r²SCAN's mean masses were 8% off for the electrons of 12 semiconductors and 13% off for the holes of nine, which were mostly too light."}, "notes": ["A carrier's mass is the harmonic mean over directions.", "The distance to the next band is the least at one k-point, among the states within 0.1 eV of the edge.", "Coordinates of k are in the reciprocal axes of the conventional cell."], "caution": "The crystal's structure or ground state is in some doubt; see the notes after the results.", "structure": {"cell": {"a": 3.716, "b": 14.071, "c": 5.819}, "sites": [["Ge", "2a", 0, 0, 0], ["Ge", "4d", 0, 0.1738, 0.4941], ["Se", "2b", 0, 0.5, 0.7948], ["Se", "4d", 0, 0.2023, 0.0591]], "relaxed_in": "r²SCAN+rVV10", "starting_structure": "a calculated one from the Alexandria database"}, "values": {"electron_mass_mₑ": 0.26, "electron_masses_by_direction_mₑ": {"along b": 0.16, "along a": 0.26, "along c": 0.68}, "electron_density_of_states_mass_mₑ": 0.6, "effective_density_of_conduction_states_at_300_K_per_cm3": 1.2e+19, "conduction_bottom_at": "zone-boundary point k = (0.5, 0.5, 0)", "distance_to_the_next_conduction_band_eV": 1.42, "hole_mass_mₑ": 0.46, "hole_masses_by_direction_mₑ": {"along b": 0.21, "along a": 1.1, "along c": 1.3}, "hole_density_of_states_mass_mₑ": 1.7, "effective_density_of_valence_states_at_300_K_per_cm3": 5.5e+19, "valence_top_at": "near k = (0, 0.54, 0.36)", "distance_to_the_next_valence_band_eV": 0.55}, "ground_state": {"method": "r²SCAN+rVV10", "program": "dft", "energy_above_hull_meV_per_atom": 105, "magnetic_order": "none"}, "notes_on_the_results": {"notes": ["The remaining notes are on the crystal's structure and ground state.", "The crystal lies 105 meV per atom above another structure of this formula, one from Alexandria in space group R-3m, whose strongest bonds, judged by their lengths, form layers.", "Another structure of this formula, a measured one (COD 1528768) in space group Pnma, whose strongest bonds, judged by their lengths, form layers, lies 76 meV per atom below the crystal.", "At its size, the gap in r²SCAN+rVV10 is typically 20 to 40% too narrow, by our tests, and can be under half the real one."]}, "run_times": {"this_property": ["r²SCAN+rVV10 single point with band energies, 2 runs (6 atoms, 200 k-points): 17 s (bands at 1 k-point) and 33 s (bands at 77 k-points) on 4 vCPUs (Intel Xeon).", "r²SCAN+rVV10 single point with band energies, 4 runs (6 atoms, 200 k-points): from 13 s (bands at 320 k-points) to 28 s (bands at 250 k-points) on 16 vCPUs (Intel Xeon), summing to 79 s.", "BoltzTraP2, band interpolation and Boltzmann transport (6 atoms, 3 bands, 554 irreducible k-points): 8 s on 4 vCPUs (AMD EPYC).", "Together these used 25 vCPU-minutes."]}}